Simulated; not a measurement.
{"formula": "Cs4SiS4", "space_group": "P4_2/nmc", "property": "Bader charges", "method": {"name": "r²SCAN+rVV10, with Bader's analysis of the density", "program": "our DFT code", "known_error": "In our tests on over 100 crystals, our DFT code's and VASP's mean charges of an element differed by 0.01 e in the median, and by about 0.3 e at most, in perchlorates, where our DFT code's match a calculation with all the electrons."}, "notes": ["A Bader charge is not an oxidation state: in a salt it's usually smaller, and in an alloy it also counts how the atoms share the space.", "Our own script averages the atoms' charges, and gives any maximum of the density on a bond between two like atoms of a non-metal or metalloid to those atoms.", "The remaining notes are on the crystal's structure and ground state.", "The gap in r²SCAN+rVV10 is typically 20 to 30% too narrow, by our tests."], "caution": "The crystal's structure or ground state is in some doubt; see the notes after the results.", "structure": {"origin_choice": 2, "cell": {"a": 9.431, "c": 7.062}, "sites": [["Cs", "8g", 0.25, 0.0331, 0.6011], ["Si", "2a", 0.75, 0.25, 0.75], ["S", "8g", 0.25, 0.5606, 0.0818]], "relaxed_in": "r²SCAN+rVV10", "starting_structure": "a calculated one from the Alexandria database"}, "values": {"mean_charges_e": {"Cs": 0.8, "Si": 2.65, "S": -1.46}, "mean_basin_volumes_Å3": {"Cs": 39.5, "Si": 5.7, "S": 37.4}}, "ground_state": {"method": "r²SCAN+rVV10", "program": "our DFT code", "energy_above_hull_meV_per_atom": 16, "magnetic_order": "none"}, "notes_on_the_results": {"notes": ["The remaining notes are on the crystal's structure and ground state.", "The crystal lies 16 meV per atom above another structure of this formula, one built by analogy with a form of Cs₄SiSe₄, in space group P-43n."]}, "run_times": {"this_property": ["Our DFT code, r²SCAN+rVV10 single point with Bader charges (18 atoms, 72 k-points): 31 s on 4 vCPUs (AMD EPYC)."]}}